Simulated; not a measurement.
{"formula": "Ca3Ga2Sn2", "space_group": "Immm", "property": "Mössbauer parameters", "of": {"nucleus": "119Sn"}, "method": {"name": "r²SCAN", "program": "dft", "known_error": "In our tests its isomer shifts missed 27 measured ones by 0.12 mm/s on average, and its splittings were typically a quarter off, and too large for tin(II)."}, "notes": ["The parameters are for atoms at rest. Velocities are for the γ ray of 23.87 keV. The splitting has the sign of eQVzz, for the excited level's tabulated quadrupole moment Q of −132 mb (Stone, IAEA, INDC(NDS)-0833, 2021).", "The isomer shift is against CaSnO₃ or SnO₂, from the density at the nucleus by a straight line that is fitted to the measured shifts of 27 sites. How well it ranks similar crystals hasn't been tested.", "Spin–orbit coupling is left out, which can move the gradients at and beside Sn. In our tests it moved some heavy elements' by next to nothing, and Bi's in Bi₂Se₃ by over half."], "structure": {"cell": {"a": 4.338, "b": 4.659, "c": 18.908}, "sites": [["Ca", "2a", 0, 0, 0], ["Ca", "4j", 0.5, 0, 0.181], ["Ga", "4i", 0, 0, 0.4369], ["Sn", "4j", 0.5, 0, 0.355]], "relaxed_in": "r²SCAN", "starting_structure": "a calculated one from the Open Quantum Materials Database"}, "values": {"sites": {"Sn": {"isomer_shift_mm_per_s": 1.85, "quadrupole_splitting_mm_per_s": 0.67, "Vzz_1e21_V_per_m2": -7.7, "asymmetry": 0.58, "Vzz_axis": "along b"}}}, "ground_state": {"method": "r²SCAN", "program": "dft", "energy_above_hull_meV_per_atom": 10, "magnetic_order": "none"}, "notes_on_the_results": {"notes": ["By Löwdin's projections, Sn's valence shell holds 1.32 s and 3.23 p electrons, of which the p orbital along the axis of Vzz holds 1.21 electrons, and the two across it 1.01 each on average. These counts move charge from anions to cations, so they compare only between sites with like neighbours, and to about 0.03 electron. In our tests such counts followed large changes of a gradient, but not always those of about 10%. In a few test crystals an s electron was worth about +3.6 mm/s of shift, and a p electron −0.4."]}, "run_times": {"this_property": ["r²SCAN single point with electric field gradients, 2 runs (7 atoms): 6 s (1,125 k-points) and 17 s (2,352 k-points) on 16 vCPUs (AMD EPYC).", "r²SCAN single point (7 atoms, 512 k-points): 25 s on 4 vCPUs (AMD EPYC).", "Together these used 7.8 vCPU-minutes."]}}